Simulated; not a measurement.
{"step": "CH3CH2OH* → CH2CH2OH* + H*", "covered_by": "C2H5*, 5 in the cell, or 4.9 a nm²", "face": "Ru(0001)", "about": "Part of a network of reactions for the thermal atomic layer deposition of Ru on itself. The slab was cut from the crystal at rev-vdW-DF2's lattice (a = 2.711, c = 4.276 Å), and is 6.4 Å thick, with its lowest 50% of atoms held. In rev-vdW-DF2's tests of this slab with Cl, CO and an adatom, a finer k-mesh than the energies' moved an energy of adsorption by up to 0.01 eV (0.5%), a wider cell (where the site was the same) by 0.01 eV (0.6%), and more held layers by 0.07 eV (3.3%), where the percentages are of those energies' mean size.", "method": "Plane-wave PAW DFT in our DFT code. rev-vdW-DF2 made the structures and vibrations, from starts that learned potentials proposed, and r²SCAN+rVV10, optB88-vdW and RPBE are single points on those structures. optB88-vdW is close kin to rev-vdW-DF2, so their agreement shows little. RPBE has no dispersion, so it binds large fragments too weakly, to the slab and to each other. A star marks what is adsorbed. Energies are electronic, with no zero-point energy unless they say so. PET-MAD ran with D3 dispersion. The slab is Ru64, with its lowest 32 atoms held, in a cell of 1.02 nm² by 25 Å, with a dipole correction. Its k-mesh is 2×2 shifted for structures and 3×3 shifted for energies, which are extrapolated from a Gaussian smearing of 0.2 eV. Each energy had a search for lower electronic states. rev-vdW-DF2's also tested for a magnet, and the other methods have spin only where it found one. In a bond or a structure the slab's atoms are marked (s) and the layer's (l), and z is from the slab's highest atom under the layer alone. Atoms count as bonded within 1.22 times the sum of their covalent radii plus 0.1 Å, and hollows of different stacking aren't told apart. Wavenumbers are with the slab held still, so by the reduced mass the stretch of a bond to one of its atoms is too low, by up to about half where that atom is much the lighter. The layer is held still too, so the stretch of a heavy atom's bond to one of its light atoms can be several times too low. The layer's copies are spectators, and whatever the equation names is added to them. Every structure has that same count, which stay whole on the slab but are arranged anew, and its energy is taken against the layer alone, as its own search arranged it, which needn't be the lowest way. What is added can squeeze the spectators into the rest of a small cell, which can cost more than on a wide face at this coverage. Only a metal atom that is added, bare or in a complex, may bond to spectators, and not if one of its ligands is their like. Any other bond to one counts as another species, and so as another step. Whether such a layer would form, or last at a process's temperature, isn't tested here. Each reactant and product is at its lowest found, in a cell of its own with the whole layer.", "the_layer_alone_in_rev-vdW-DF2": {"copies_by_their_bonds": {"C to 3 Ru; H to 1 Ru": 2, "C to 2 Ru": 1, "C to 3 Ru; H to 1 Ru (×2)": 1, "C to 1 Ru": 1}}, "search": "The learned potential PET-MAD began 18 scans and 40 guesses with the bonds half made, tried tops in 80 further arrangements of the spectators, and refined the lowest. DFT tried 3 of its lowest paths, and a lower one may exist. Moves between sites, of the spectators too, are taken to be faster than the step.", "known_errors": ["Against 15 barriers of small molecules on Ru, Rh, Ir and NiAl, derived from measurements (three are those of functionals that match molecular beams, one of them RPBE), the mean absolute error was 0.41 eV (46% of the mean size) in rev-vdW-DF2, 0.50 (55%) in r²SCAN+rVV10, 0.35 (39%) in optB88-vdW and 0.16 (18%) in RPBE. On average rev-vdW-DF2 put the 7 from the gas 0.56 eV (77%) too low, the 5 splittings on the surface 0.29 eV (31%) too low and the 3 recombinations 0.28 eV (22%) too high. In rev-vdW-DF2, 29 differences between them of over 0.2 eV (0.87 on average) were 58% off, and 86% had the right sign. So rev-vdW-DF2 missed our pass mark (0.2 eV and 25%, with differences under 50% off and 85% right in sign). RPBE met it. Trends between faces are barely tested. No measured case had a halogen, a precursor or a large ligand, or was on Mo or a silicide.", "That check is of clean faces. Among spectators only two values were checked, water's binding among O on Ru and CO's barrier to burning among O on Rh (with 0.44 of a layer, against the measured 0.5), and the mean absolute error was 0.18 eV (20% of the mean size) in rev-vdW-DF2, 0.33 (37%) in r²SCAN+rVV10, 0.18 (21%) in optB88-vdW and 0.27 (30%) in RPBE. These are too few for a pass.", "A lower arrangement may exist. A fragment that is no step's reactant has seldom had such a start.", "Of 161 random states and tops on covered faces, a search twice as long from another seed found one lower by over 0.1 eV for 29 (18%), by 1.12 eV at most, and only a higher one for 25. It found one for 1 of the 2 that had none.", "In 14 random cases with no spin in the narrower cells, VASP's r²SCAN+rVV10 gave the saddles' heights over their two ends within 0.008 eV of this program's on average (1.0% of their mean size), and 0.04 eV at worst."], "outcome": "The top is a saddle that was converged on DFT's forces, with a negative curvature along its mode. DFT relaxations from its two sides gave the structures before and after it. Those could stop at 0.05 eV/Å, so either may be a shelf and no true minimum.", "top_above_the_reactants_eV": {"covered": {"rev-vdW-DF2": 0.96, "r²SCAN+rVV10": 0.88, "optB88-vdW": 1.06, "RPBE": 1.46, "range": "0.58 eV, 53% of their mean size (0.18 eV without RPBE)"}, "clean": {"rev-vdW-DF2": 0.59, "r²SCAN+rVV10": 0.56, "optB88-vdW": 0.7, "RPBE": 0.87}}, "top_above_the_free_molecule_eV": {"covered": {"rev-vdW-DF2": 0.34, "r²SCAN+rVV10": 0.08, "optB88-vdW": 0.36, "RPBE": 1.9, "range": "1.82 eV, 272% of their mean size (0.28 eV without RPBE)", "signs": "agree"}, "clean": {"rev-vdW-DF2": -0.24, "r²SCAN+rVV10": -0.45, "optB88-vdW": -0.17, "RPBE": 0.84}}, "top_above_the_products_eV": {"covered": {"rev-vdW-DF2": 0.79, "r²SCAN+rVV10": 0.8, "optB88-vdW": 0.86, "RPBE": 0.78, "range": "0.08 eV, 10% of their mean size (0.07 eV without RPBE)"}, "clean": {"rev-vdW-DF2": 0.85, "r²SCAN+rVV10": 0.95, "optB88-vdW": 0.81, "RPBE": 0.74}}, "reaction_energy_eV": {"covered": {"rev-vdW-DF2": 0.17, "r²SCAN+rVV10": 0.08, "optB88-vdW": 0.2, "RPBE": 0.68, "range": "0.60 eV, 212% of their mean size (0.12 eV without RPBE)", "signs": "agree"}, "clean": {"rev-vdW-DF2": -0.26, "r²SCAN+rVV10": -0.38, "optB88-vdW": -0.11, "RPBE": 0.13}}, "rise_of_the_top_from_the_clean_face_eV": {"rev-vdW-DF2": 0.58, "r²SCAN+rVV10": 0.53, "optB88-vdW": 0.53, "RPBE": 1.06, "range": "0.53 eV, 79% of their mean size (0.05 eV without RPBE)", "signs": "agree"}, "rates": {"about": "By transition-state theory, at kT/h over the highest in free energy of the top and the two sides, with no tunnelling, diffusion or count of equivalent paths. Where two fragments meet, a constant is per site, and is to be multiplied by both coverages. The adsorbate's atoms vibrate harmonically on a rigid slab, with imaginary modes and those under 50 cm⁻¹ raised to that, which understates the entropy of what is loosely bound. They leave out the layer's own vibrations and the entropy of its arrangements.", "°C": [200, 300, 400], "forward": {"rev-vdW-DF2_zero_point_change_to_the_top_eV": -0.14, "rev-vdW-DF2_prefactor_over_the_top_at_300_°C_per_s": "7.9e+11", "log10_rate_constant_per_s": {"rev-vdW-DF2": [3.1, 4.7, 5.8], "r²SCAN+rVV10": [3.9, 5.3, 6.3], "optB88-vdW": [2.1, 3.8, 5.0], "RPBE": [-2.3, 0.2, 2.0], "range": [6.2, 5.1, 4.3], "range_without_RPBE": [1.8, 1.5, 1.3]}}, "backward": {"rev-vdW-DF2_zero_point_change_to_the_top_eV": -0.03, "rev-vdW-DF2_prefactor_over_the_top_at_300_°C_per_s": "1.4e+13", "log10_rate_constant_per_s": {"rev-vdW-DF2": [5.0, 6.4, 7.5], "r²SCAN+rVV10": [4.8, 6.3, 7.4], "optB88-vdW": [4.3, 5.9, 7.0], "RPBE": [5.1, 6.6, 7.6], "range": [0.8, 0.7, 0.6], "range_without_RPBE": [0.7, 0.5, 0.5]}}, "from_the_gas": {"about": "Of an ideal gas that is trapped at every collision, and then either leaves or takes this step, on 15 sites a nm². It assumes a free way to where the path begins, which may be a ready hole in the layer, so the real chance may be orders of magnitude lower.", "collisions_per_site_and_s_at_10_Pa": [12000.0, 11000.0, 10000.0], "log10_chance_per_collision_if_the_way_in_is_free": {"rev-vdW-DF2": [-8.0, -7.4, -7.0], "r²SCAN+rVV10": [-5.3, -5.2, -5.1], "optB88-vdW": [-8.2, -7.6, -7.1], "RPBE": [-24.6, -21.2, -18.7], "range": [19.3, 16.0, 13.6], "range_without_RPBE": [2.9, 2.4, 2.0]}}}, "in_rev-vdW-DF2": {"apart": {"CH3CH2OH*": "O to 1 Ru", "CH2CH2OH*": "C to 1 Ru; O to 1 Ru", "H*": "H to 3 Ru"}, "along_the_path": {"before": {"eV_against_the_top_on_the_structures_mesh": -0.72, "parting_C1–H3_Å": 1.11, "bonded": "O to 1 Ru"}, "top": {"eV_against_the_top_on_the_structures_mesh": 0.0, "parting_C1–H3_Å": 1.5, "bonded": "C to 1 Ru; H to 1 Ru; O to 1 Ru"}, "after": {"eV_against_the_top_on_the_structures_mesh": -0.74, "parting_C1–H3_Å": 2.52, "bonded": "C to 1 Ru; H to 3 Ru; O to 1 Ru"}}, "at_the_top": {"bonds_to_the_slab_Å": {"C1–Ru(s)": [2.32], "H3–Ru(s)": [1.69], "O8–Ru(s)": [2.23]}, "own_bonds_Å": {"C1–H2": 1.1, "C1–H4": 1.1, "C1–C5": 1.51, "C5–H6": 1.1, "C5–H7": 1.11, "C5–O8": 1.45, "O8–H9": 0.98}, "bader_charge_e": -0.15, "bader_charges_e": {"C1": -0.15, "H2": 0.02, "H3": -0.01, "H4": 0.01, "C5": 0.47, "H6": 0.01, "H7": 0.0, "O8": -1.07, "H9": 0.57}, "work_function_eV": {"the_layer_alone": 3.69, "with_it": 3.27}, "wavenumbers_cm-1": "997i 154 160 176 235 255 313 384 477 519 710 895 917 1031 1107 1148 1235 1257 1376 1389 1440 1806 2868 2942 2962 2979 3473", "to_the_nearest_spectators_Å": ["H9–H(l) 1.50", "H6–H(l) 1.89", "H4–H(l) 2.05"], "structure_Å": "C1 0.00 0.00 2.32; H2 0.93 0.59 2.28; H3 -0.21 -1.17 1.39; H4 0.23 -0.82 3.02; C5 -1.11 0.79 2.96; H6 -2.02 0.18 3.09; H7 -0.79 1.14 3.96; O8 -1.45 1.97 2.19; H9 -2.37 2.23 2.42; Ru(s) -0.16 -0.19 0.02; Ru(s) -1.52 2.11 -0.04; H(l) -3.53 3.19 2.49; H(l) -2.97 -0.87 1.84; H(l) 2.01 -1.80 3.21"}}, "notes": ["In RPBE the reactant lies above the free molecule at this structure, so barriers and rates from that state mean little there."], "run_times": ["a search for a fragment's layers with the learned potential PET-MAD (141 atoms): 2,943 s on 16 vCPUs (AMD EPYC).", "anneals by molecular dynamics, and relaxations with a learned potential, and not DFT (99 atoms): 108 s on one shared H100.", "relaxations with a learned potential, and not DFT (99 atoms): 2 s on one shared H100.", "rev-vdW-DF2 relaxation of a slab in our DFT code, 5 runs (99 atoms): 84 to 234 s each on 16 vCPUs (AMD EPYC, Intel Xeon).", "rev-vdW-DF2 single point on a slab in our DFT code, with a search for lower electronic states, 3 runs (99 to 108 atoms): 53 to 993 s each on 16 vCPUs (AMD EPYC, Intel Xeon).", "a search for a fragment's poses with the learned potential PET-MAD (73 atoms): 153 s on 16 vCPUs (AMD EPYC).", "a search for a step's saddles with the learned potential PET-MAD, 2 runs (73 to 108 atoms): 321 to 1,616 s each on 16 vCPUs (AMD EPYC).", "a search for a fragment's poses among spectators with the learned potential PET-MAD (108 atoms): 558 s on 16 vCPUs (AMD EPYC).", "rev-vdW-DF2 search for a saddle and its ends in our DFT code, with the learned potential PET-MAD choosing the steps (108 atoms): 1,689 s on 16 vCPUs (Intel Xeon).", "r²SCAN+rVV10 single point on a slab in our DFT code, with a search for lower electronic states, 2 runs (99 to 108 atoms): 129 to 510 s each on 16 vCPUs (AMD EPYC, Intel Xeon).", "optB88-vdW single point on a slab in our DFT code, with a search for lower electronic states, 2 runs (99 to 108 atoms): 46 to 68 s each on 16 vCPUs (AMD EPYC).", "RPBE single point on a slab in our DFT code, with a search for lower electronic states, 2 runs (99 to 108 atoms): 39 to 49 s each on 16 vCPUs (AMD EPYC).", "rev-vdW-DF2 force constants of an adsorbate by finite differences in our DFT code, 2 runs (108 atoms): 826 to 857 s each on 16 vCPUs (Intel Xeon)."]}